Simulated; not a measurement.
{"formula": "ScHf2Ru4Al", "space_group": "R-3m", "property": "electric field gradients and quadrupole couplings", "method": {"name": "r²SCAN", "program": "dft", "known_error": "In our tests on 74 crystals, 83 quadrupole couplings of various elements lay typically 10% from the measured ones, and within 25% four times in five, though small ones can be far off."}, "notes": ["The gradients are for atoms at rest. Vzz is the tensor's principal value of largest size. A coupling is the size of eQVzz/h, for the isotope's tabulated quadrupole moment Q (Stone, IAEA, INDC(NDS)-0833, 2021). A site's number counts its element's sites in the structure's order.", "Spin–orbit coupling is left out, which can move the gradients at and beside Hf. In our tests it moved some heavy elements' by next to nothing, and Bi's in Bi₂Se₃ by over half."], "caution": "Some of these results are doubtful; see the notes after them.", "structure": {"cell": {"a": 4.481, "c": 21.808}, "sites": [["Sc", "3a", 0, 0, 0], ["Hf", "6c", 0, 0, 0.2464], ["Ru", "6c", 0, 0, 0.1257], ["Ru", "6c", 0, 0, 0.3774], ["Al", "3b", 0, 0, 0.5]], "relaxed_in": "r²SCAN", "starting_structure": "a calculated one from the Alexandria database"}, "values": {"sites": {"Sc": {"Vzz_1e21_V_per_m2": 0.51, "asymmetry": 0.0, "isotope": "45Sc", "quadrupole_coupling_size_MHz": 2.72, "highest_NQR_line_MHz": 0.582}, "Hf": {"Vzz_1e21_V_per_m2": 1.25, "asymmetry": 0.0, "isotope": "177Hf", "quadrupole_coupling_size_MHz": 102, "highest_NQR_line_MHz": 21.8}, "Ru1": {"Vzz_1e21_V_per_m2": 7.53, "asymmetry": 0.0, "isotope": "101Ru", "quadrupole_coupling_size_MHz": 83.8, "highest_NQR_line_MHz": 25.1}, "Ru2": {"Vzz_1e21_V_per_m2": -3.66, "asymmetry": 0.0, "isotope": "101Ru", "quadrupole_coupling_size_MHz": 40.7, "highest_NQR_line_MHz": 12.2}, "Al": {"Vzz_1e21_V_per_m2": -0.55, "asymmetry": 0.0, "Vzz_axis": "along c (towards a neighbouring Ru)", "isotope": "27Al", "quadrupole_coupling_size_MHz": 1.94, "highest_NQR_line_MHz": 0.583}}}, "ground_state": {"method": "r²SCAN", "program": "dft", "energy_above_hull_meV_per_atom": 18, "magnetic_order": "none"}, "notes_on_the_results": {"notes": ["By Löwdin's projections, Al's p orbital along the axis of Vzz holds 0.77 electrons, and the two across it 0.75 each on average. These counts move charge from anions to cations, so they compare only between sites with like neighbours, and to about 0.03 electron. In our tests an imbalance of under 0.2 electron followed the gradient poorly.", "At Sc, Hf, Ru1 and Ru2, a coarser mesh of k-points may change the gradient by up to a quarter, or by 0.04 × 10²¹ V/m² where it is small."]}, "run_times": {"this_property": ["r²SCAN single point with electric field gradients (8 atoms, 2,916 k-points): 16 s on 16 vCPUs (AMD EPYC).", "r²SCAN single point with electric field gradients (8 atoms, 1,372 k-points): 33 s on 4 vCPUs (AMD EPYC).", "r²SCAN single point (8 atoms, 864 k-points): 33 s on 4 vCPUs (AMD EPYC).", "Together these used 8.7 vCPU-minutes."]}}